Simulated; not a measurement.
{"formula": "MnMoO4", "space_group": "C2/m", "property": "relaxed structure and ground state", "method": {"name": "HSEsol", "program": "dft", "in_general": "The crystal is relaxed with density functional theory in a plane-wave PAW code, using HSEsol, a hybrid of PBEsol with a quarter of exact exchange at short range, with spin. DFT starts from a learned potential's guess (PET-MAD or PET-OMat) where that lies near the starting structure, and from the starting structure too where the guess goes far. A few collinear magnetic orders are tried wherever a moment survives, and the relaxation keeps the starting symmetry unless such an order lowers it. All this is at 0 K, for perfectly ordered crystals, without zero-point energy, spin–orbit coupling, a Hubbard U or long-range dispersion forces. Here r²SCAN relaxes each crystal first and searches its magnetic orders. HSEsol then relaxes it again on a coarser k-mesh, and its energy is corrected to the usual mesh by the change that r²SCAN shows between the two. In HSE06, where we tested it, that leaves an error of about 2 meV per atom in an insulator, and up to 20 in a metal. Where both functionals give a crystal no moments and a gap of over 0.15 eV, and r²SCAN shows that the coarser mesh displaces its structure, that is corrected in the same way.", "caveats": ["HSEsol keeps HSE06's screening length, which HSE06's authors chose partly by its agreement with 13 solids' measured band gaps, and this crystal may have been among them."]}, "values": {"volume_Å3_per_atom": 13.98, "density_g_per_cm3": 4.25, "formation_energy_eV_per_atom": -2.051, "band_gap_eV": 3.54, "least_direct_gap_eV": 3.54, "magnetic_order": "antiferromagnetic", "net_spin_moment_μB_per_formula_unit": 0.0, "largest_atomic_spin_moment_μB": 4.14}, "structure": {"cell": {"a": 10.428, "b": 9.44, "c": 7.102, "beta": 106.36}, "sites": [["Mn", "4g", 0, 0.1837, 0], ["Mn", "4i", 0.2059, 0, 0.3627], ["Mo", "4h", 0, 0.2502, 0.5], ["Mo", "4i", 0.2696, 0, 0.9056], ["O", "4i", 0.1423, 0, 0.0364], ["O", "4i", 0.1999, 0, 0.6523], ["O", "8j", 0.0419, 0.1532, 0.3097], ["O", "8j", 0.136, 0.3485, 0.0305], ["O", "8j", 0.1372, 0.3542, 0.6064]], "relaxed_in": "HSEsol", "starting_structure": "a measured one from the Crystallography Open Database", "before_relaxation": {"space_group": "C2/m", "cell": {"a": 10.469, "b": 9.516, "c": 7.143, "beta": 106.28}, "sites": [["Mn", "4g", 0, 0.183, 0], ["Mn", "4i", 0.2047, 0, 0.3613], ["Mo", "4h", 0, 0.2516, 0.5], ["Mo", "4i", 0.2707, 0, 0.905], ["O", "4i", 0.1413, 0, 0.0365], ["O", "4i", 0.2029, 0, 0.6534], ["O", "8j", 0.0416, 0.1545, 0.3096], ["O", "8j", 0.1355, 0.3496, 0.0302], ["O", "8j", 0.1369, 0.3548, 0.6083]]}}, "measured": ["Measured at an unlisted temperature: a = 10.469 Å, b = 9.516 Å, c = 7.143 Å and β = 106.28° (Abrahams and Reddy, Journal of Chemical Physics 43, 2533, 1965; COD 1527061). The relaxed volume is 1.8% smaller. In the measured cell, the relaxed fractional coordinates put every atom within 0.03 Å of its measured place."], "notes_on_the_results": {"notes": ["Relaxed MnMoO₄: space group C2/m, 24 atoms in the primitive cell, 13.98 Å³ per atom, 4.25 g/cm³", "Neighbours: Mn1 and Mn2 have 6 O at 2.08 to 2.25 Å [MnO₆ octahedron, angles 79 to 99°]. Mo1 and Mo2 have 4 O at 1.72 to 1.82 Å [MoO₄ tetrahedron, angles 106 to 118°]. O1 has 1 Mo at 1.82 Å and 3 Mn (1 at 2.22 and 2 at 2.25 Å). O2, O4 and O5 have 1 Mo at 1.72 to 1.74 Å and 1 Mn at 2.08 to 2.10 Å (Mo–O–Mn 155 to 167°). O3 has 1 Mo at 1.79 Å and 2 Mn at 2.14 and 2.19 Å. The shortest Mn–Mn distance is 3.34 Å and Mn–Mo 3.49 Å.", "Formation energy: −2.051 eV per atom, from antiferromagnetic δ-Mn (space group Im-3m, not its usual form), bcc Mo (space group Im-3m) and O₂ molecules.", "Magnetism: antiferromagnetic, with no net moment. Spins are parallel out to 5.09 Å, and opposed in all of the Mn2–Mn2 pairs at 5.19 Å and in all of the Mn1–Mn1 pairs at 5.36 Å. The moments within atomic spheres, whose radii are about 0.4 of each atom's shortest bond and so grow with it, are Mn1 ±4.14, Mn2 ±4.14, O1 ±0.03 μB. r²SCAN searched the magnetic orders from 22 collinear starts, and its best with opposed spins was then relaxed in HSEsol, as were parallel spins. In HSEsol it lies 7.3 meV per Mn below them. In r²SCAN itself, the best order with opposed spins lies 12.9 meV per Mn below parallel spins.", "r²SCAN had relaxed the crystal to 14.14 Å³ per atom.", "Band gap (HSEsol): 3.54 eV, direct. That is in the zone of the magnetic cell, which is twice as large as the crystal's primitive cell and folds its bands. On this structure r²SCAN's gap is 2.10 eV, and its least direct gap is 2.11 eV."]}, "run_times": {"this_calculation": ["The learned potential PET-OMat, first guess at the structure, which DFT may not use (24 atoms): 8 s on 4 vCPUs (AMD EPYC).", "r²SCAN single point, 27 runs (spin-polarised): from 8 s (48 atoms, 9 k-points, light settings) to 2.4 min (48 atoms, 60 k-points) on 16 vCPUs (Intel Xeon), summing to 12 min.", "r²SCAN single point, 7 runs (24 atoms, spin-polarised): from 18 s to 33 s (both of those: 18 k-points, light settings) on 4 vCPUs (Intel Xeon), summing to 2.7 min.", "r²SCAN relaxation (24 atoms, 32 k-points, spin-polarised, 6 steps): 31 s on 16 vCPUs (Intel Xeon).", "HSEsol single point, 2 runs (48 atoms, 9 k-points, spin-polarised): 4.6 to 12 min each on 32 vCPUs.", "HSEsol single point, 2 runs (24 atoms, 18 k-points, spin-polarised): 2.1 to 2.2 min each on 16 vCPUs (AMD EPYC).", "PBEsol+U single point, 2 runs (spin-polarised): 12 s (24 atoms, 9 k-points) and 25 s (48 atoms, 4 k-points) on 4 vCPUs (Intel Xeon).", "HSEsol relaxation (48 atoms, 9 k-points, spin-polarised, 7 steps): 18 min on 32 vCPUs (AMD EPYC).", "HSEsol relaxation (24 atoms, 18 k-points, spin-polarised, 6 steps): 16 min on 16 vCPUs (Intel Xeon).", "r²SCAN single point with band energies, 3 runs (48 atoms, 60 k-points, spin-polarised): from 70 s (bands at 15 k-points) to 5.2 min (bands at 51 k-points) on 16 vCPUs (Intel Xeon), summing to 7.8 min.", "HSEsol single point with band energies (48 atoms, 16 k-points, bands at 2 k-points, spin-polarised): 12 min on 32 vCPUs (AMD EPYC).", "Together these used 36 vCPU-hours."]}}